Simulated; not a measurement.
{"formula": "LaAg4Zn", "space_group": "F-43m", "property": "Bader charges", "method": {"name": "r²SCAN, with Bader's analysis of the density", "program": "our DFT code", "known_error": "In our tests on over 100 crystals, our DFT code's and VASP's mean charges of an element differed by 0.01 e in the median, and by about 0.3 e at most, in perchlorates, where our DFT code's match a calculation with all the electrons."}, "notes": ["A Bader charge is not an oxidation state: in a salt it's usually smaller, and in an alloy it also counts how the atoms share the space.", "Our own script averages the atoms' charges, and gives any maximum of the density on a bond between two like atoms of a non-metal or metalloid to those atoms.", "Electrons between the atoms, as in an electride, count as an atom's unless the density has a maximum there."], "values": {"mean_charges_e": {"La": 1.53, "Ag": -0.34, "Zn": -0.15}, "mean_basin_volumes_Å3": {"La": 22.2, "Ag": 19.9, "Zn": 20.8}}, "structure": {"cell": {"a": 7.887}, "sites": [["La", "4a", 0, 0, 0], ["Ag", "16e", 0.624, 0.624, 0.624], ["Zn", "4c", 0.25, 0.25, 0.25]], "relaxed_in": "r²SCAN", "starting_structure": "a calculated one from the Alexandria database"}, "ground_state": {"method": "r²SCAN", "program": "our DFT code", "energy_above_hull_meV_per_atom": 81, "magnetic_order": "none"}, "run_times": {"this_property": ["Our DFT code, r²SCAN single point with Bader charges (6 atoms, 9×9×9 k-mesh): 12 s on 4 vCPUs (AMD EPYC)."]}}